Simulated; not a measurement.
{"formula": "BaPt4B4", "space_group": "I4/m", "property": "relaxed structure and formation energy", "method": {"name": "r²SCAN", "program": "our DFT code", "known_error": "On alloys and other crystals with few anions or none in our tests, it missed measured formation enthalpies by 0.05 eV per atom and volumes by 1.5% on average. Its competing phases and elements may have used any of our builds. Put on one zero, their energies agreed within 0.13 meV per atom in nine of ten, but about one magnetic run in fifty ended in another state."}, "notes": ["A learned potential took the relaxation's first steps, and DFT finished it. No distortion of lower symmetry was looked for, except any that an order of spins or orbitals brings, so the crystal may be unstable against one.", "The values with spin–orbit coupling rest on a further run, with no atom moved. All the others leave it out. In our tests on six compounds, our DFT code and VASP differed by 0.01 eV per atom on average in the coupling's effect on the formation energy.", "The hull is built from a list of measured and predicted phases of these elements, in the same method. Most of those were relaxed by a learned potential and then loosely by DFT, which in a few left the potential's cell as it was.", "In our tests the cohesive energies of 22 transition metals missed by 0.4 eV per atom on average, and a compound carries its elements' errors in proportion.", "The states at the Fermi level are averaged over about 0.1 eV.", "The formation energy is relative to bcc Ba, fcc Pt and α-rhombohedral B.", "Our list of phases has no other structure of this formula, so none was compared."], "values": {"formation_energy_eV_per_atom": -0.457, "energy_above_hull_meV_per_atom": 77, "cohesive_energy_eV_per_atom": 5.96, "band_gap_eV": 0.0, "states_at_fermi_level_per_eV_per_atom": 0.19, "unenhanced_sommerfeld_coefficient_mJ_per_K2_per_mol_of_atoms": 0.44, "density_g_per_cm3": 12.5, "volume_Å3_per_atom": 14.18, "magnetic_order": "none", "formation_energy_with_spin_orbit_eV_per_atom": -0.444, "band_gap_with_spin_orbit_eV": 0.0, "states_at_fermi_level_with_spin_orbit_per_eV_per_atom": 0.2, "dimensions_of_bonding": 3, "is_polar": false, "nearest_neighbours_Å": {"Pt–B": 2.11, "Ba–B": 3.29}, "neighbours": {"Ba": "12 B (8 at 3.29 and 4 at 3.35 Å), 12 Pt (8 at 3.42 and 4 at 3.81 Å) and 2 Ba at 3.53 Å", "Pt": "4 B (1 at 2.11, 2 at 2.14 and 1 at 2.26 Å), 5 Pt (4 at 2.85 and 1 at 3.16 Å) and 3 Ba (2 at 3.42 and 1 at 3.81 Å) [4 more Pt at 3.53 to 3.63 Å]", "B": "4 Pt (1 at 2.11, 2 at 2.14 and 1 at 2.26 Å), 2 B at 2.21 Å and 3 Ba (2 at 3.29 and 1 at 3.35 Å)"}, "lowest_mixture_of_other_formulas": [{"formula": "Ba2Pt9B6", "space_group": "R-3c", "share_of_atoms": 0.72, "formation_energy_eV_per_atom": -0.575, "structure_is_by_analogy": true}, {"formula": "BaB6", "space_group": "Pm-3m", "share_of_atoms": 0.185, "formation_energy_eV_per_atom": -0.503, "structure_is_from": "the Materials Project"}, {"formula": "Pt2B", "space_group": "Pnnm", "share_of_atoms": 0.095, "formation_energy_eV_per_atom": -0.285, "structure_is_by_analogy": true}], "energy_above_that_mixture_meV_per_atom": 77}, "structure": {"cell": {"a": 8.499, "c": 3.534}, "sites": [["Ba", "2a", 0, 0, 0], ["Pt", "8h", 0.166, 0.4162, 0], ["B", "8h", 0.2249, 0.6759, 0]], "relaxed_in": "r²SCAN", "before_relaxation": {"source": "a calculated one from the Alexandria database", "space_group": "I4/m", "cell": {"a": 8.537, "c": 3.574}, "sites": [["Ba", "2a", 0, 0, 0], ["Pt", "8h", 0.1659, 0.4154, 0], ["B", "8h", 0.2247, 0.6752, 0]]}}, "notes_on_the_results": {"notes": ["No lower state came from starting with parallel spins."]}, "run_times": {"relaxation_and_ground_state": ["The learned potential PET-MAD, first guess at the structure, which DFT may not use (9 atoms): 11 s on 4 vCPUs (AMD EPYC).", "Our DFT code, r²SCAN single point, 5 runs (9 atoms): from 13 s (81 k-points, spin-polarised) to 30 s (320 k-points, spin-polarised, light settings) on 4 vCPUs (Intel Xeon), summing to 1.9 min.", "Our DFT code, r²SCAN relaxation (9 atoms, 375 k-points, 6 steps): 10 s on 16 vCPUs (Intel Xeon).", "Our DFT code, r²SCAN single point with band energies (9 atoms, 375 k-points, bands at 214 k-points): 9 s on 16 vCPUs (Intel Xeon).", "Our DFT code, r²SCAN single point with density of states (9 atoms, 192 k-points, 1,536-point k-mesh for the density of states): 10 s on 16 vCPUs (Intel Xeon).", "Our DFT code, r²SCAN+SOC single point with density of states (9 atoms, 192 k-points, 1,536-point k-mesh for the density of states): 44 s on 16 vCPUs (Intel Xeon).", "Together these used 28 vCPU-minutes."]}}